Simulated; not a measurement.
{"formula": "CeMnAl2", "space_group": "Cmcm", "property": "Bader charges", "method": {"name": "r²SCAN, with Bader's analysis of the density", "program": "our DFT code", "known_error": "In our tests on over 100 crystals, our DFT code's and VASP's mean charges of an element differed by 0.01 e in the median, and by about 0.3 e at most, in perchlorates, where our DFT code's match a calculation with all the electrons."}, "notes": ["A Bader charge is not an oxidation state: in a salt it's usually smaller, and in an alloy it also counts how the atoms share the space.", "Our own script averages the atoms' charges, and gives any maximum of the density on a bond between two like atoms of a non-metal or metalloid to those atoms.", "Electrons between the atoms, as in an electride, count as an atom's unless the density has a maximum there.", "The remaining notes are on the crystal's structure and ground state.", "r²SCAN leaves the 4f electron of trivalent Ce at the Fermi level, which can make an insulator a metal. A partly filled 4f shell has several states in r²SCAN, and a calculation can end in one that is up to 0.1 eV per atom above the lowest.", "r²SCAN can give a metal moments that are too large, or that the real one lacks, and can choose the wrong order."], "caution": "The crystal's structure or ground state is in some doubt; see the notes after the results.", "values": {"mean_charges_e": {"Ce": 0.9, "Mn": -1.49, "Al": 0.29}, "mean_basin_volumes_Å3": {"Ce": 21.1, "Mn": 20.2, "Al": 15.7}}, "structure": {"cell": {"a": 4.146, "b": 9.147, "c": 7.672}, "sites": [["Ce", "4c", 0, 0.0426, 0.25], ["Mn", "4c", 0, 0.8151, 0.25], ["Al", "8f", 0, 0.3421, 0.0414]], "relaxed_in": "r²SCAN", "starting_structure": "a calculated one from the Alexandria database"}, "ground_state": {"method": "r²SCAN", "program": "our DFT code", "energy_above_hull_meV_per_atom": 39, "magnetic_order": "antiferromagnetic", "kind_of_order_is_decided_in_this_method": false}, "notes_on_the_results": {"notes": ["The remaining notes are on the crystal's structure and ground state.", "The magnetic order is undecided, since the lowest states are too close to rank with confidence."]}, "run_times": {"this_property": ["Our DFT code, r²SCAN single point with Bader charges (8 atoms, 800 k-points, spin-polarised): 2.0 min on 16 vCPUs (Intel Xeon)."]}}